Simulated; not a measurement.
{"material": "amorphous Ta₆₉Zr₃₁ oxide", "family": "optical oxide films and glasses", "design": {"base": "Ta", "second": "Zr", "second_percent": 31, "third": null, "third_percent": 0, "fourth": null, "fourth_percent": 0}, "nominal_atomic_percent": {"O": 70.1, "Ta": 20.63, "Zr": 9.27}, "method": "One cell of this glass, which learned potentials quenched from the melt and DFT then relaxed. One cell's values scatter about the glass's. Springs kept the hot anions from pairing. So fast a quench leaves more disorder than a real glass has, and the composition may really crystallise or unmix. VASP then calculated the cells in r²SCAN+rVV10 at one k-point, without spin. A cell counts as relaxed if no force is over 0.15 eV/Å. A learned potential proposes how the ions follow a strain or a field, and directions in which it slides are pinned. That can leave one cell's modulus a fifth too high. The moduli are Voigt's averages, an upper bound. Neighbours are counted within 1.32 times the cation's usual distance to its three nearest anions, and their means are over the cations. The mean bond length averages each kind of bond's median. The formation energy is from the elements' crystals and molecules, whose runs had their own cutoff and k-meshes, with no correction. The electrons' responses are plain r²SCAN's. The spectrum is of independent electrons on a finer mesh, with the empty bands raised by HSE06's shift. Tauc's line is fitted where α is 30,000 to 200,000 per cm, and no gap is given where it ends well below the cells' lowest transitions. The index is at 633 nm, from ε∞ in a finite field, with that spectrum's dispersion.", "check_against_measurements": {"summary": "Against measurements on dense films and bulk glasses of oxides and oxynitrides, this method's mean error, and its root-mean-square error in a change, were: density 1% low and 5% (45 cases); Young's modulus 18% low and 21% (29 cases); index 1% high and 3% (34 cases); dielectric constant κ 3% low and 37% (76 cases); Tauc gap 13% low and 23% (31 cases, and 1 with no value). Over amorphous materials of all sorts, they were 1% high and 2% for 50 bond lengths, and 1% high and 13% for 53 coordination numbers. No formation energy or thermal conductivity was compared.", "properties": {"density": {"bar": "met", "least_change_taken_as_resolved": "12%"}, "Young's modulus": {"bar": "missed, with an error in a change of 21% (23% among films), against a bar of 11% and 64% for predicting no change", "least_change_taken_as_resolved": "26%"}, "refractive index": {"bar": "missed, with an error in a change of 4.1% among films, against a bar of 3.5% and 19% for predicting no change", "least_change_taken_as_resolved": "7%"}, "dielectric constant κ": {"bar": "missed, with an error in a change of 37% (45% among films), against a bar of 15% and 90% for predicting no change", "least_change_taken_as_resolved": "57%"}, "Tauc gap": {"bar": "missed, with an error in a change of 23%, against a bar of 9% and 39% for predicting no change", "least_change_taken_as_resolved": "26%"}, "mean bond length": {"bar": "missed, with an error in a change of 2.7% among films, against a bar of 2% and 22% for predicting no change", "least_change_taken_as_resolved": "4%"}, "mean coordination number": {"bar": "missed, with an error in a change of 13% (15% among films), against a bar of 10% and 69% for predicting no change", "least_change_taken_as_resolved": "17%"}}}, "known_limit": "In the comparison with measurements, five of nine films with much La or Zr had a calculated κ of 1.6 to 1.8 times the measured one, though two of LaLuO₃ had a third too little. So a rise in κ that comes from adding either may not be real.", "atoms_in_the_cell": {"O": 68, "Ta": 20, "Zr": 9}, "density_g_per_cm3": 6.905, "youngs_modulus_gpa": 100.506, "mean_coordination": 5.793, "mean_bond_length_angstrom": 2.013, "formation_energy_ev_per_atom": -3.201, "static_dielectric_constant": 19.878, "refractive_index": 2.117, "tauc_gap_ev": 4.881, "bulk_modulus_gpa": 80.203, "shear_modulus_gpa": 38.922, "electronic_dielectric_constant": 4.305, "hse06_gap_between_levels_at_gamma_ev": 4.897, "failures": [], "structure_from_the_learned_potential": {"cubic_cell_side_angstrom": 11.032, "positions_angstrom": {"O": [[7.061, 10.159, 6.59], [9.938, 1.426, 1.942], [10.444, 7.088, 1.08], [2.422, 0.171, 4.81], [7.718, 0.8, 8.717], [3.551, 5.706, 10.516], [7.007, 8.189, 10.33], [1.479, 7.529, 10.722], [5.519, 3.087, 2.898], [6.813, 8.3, 4.025], [5.18, 1.319, 7.896], [10.735, 7.804, 7.105], [4.415, 4.937, 6.071], [9.259, 9.751, 8.019], [6.295, 10.924, 4.37], [3.347, 9.172, 3.245], [10.115, 5.434, 8.182], [7.238, 1.935, 6.149], [4.367, 10.265, 6.56], [1.737, 3.451, 8.744], [10.994, 9.389, 9.919], [0.838, 4.493, 6.648], [9.422, 0.382, 5.541], [2.137, 8.752, 8.292], [8.764, 2.768, 3.977], [2.366, 6.058, 8.022], [9.426, 0.668, 10.729], [8.628, 10.78, 3.232], [9.688, 9.535, 1.196], [2.675, 2.691, 6.298], [3.561, 2.87, 0.174], [5.408, 10.011, 1.979], [7.179, 1.517, 1.943], [1.861, 8.775, 5.722], [10.234, 2.149, 9.112], [1.689, 10.248, 0.878], [6.051, 2.693, 10.165], [7.095, 10.717, 0.092], [8.578, 6.098, 10.427], [9.464, 8.157, 4.422], [5.737, 9.967, 9.154], [6.057, 5.686, 9.624], [4.426, 7.517, 8.076], [0.228, 10.701, 3.606], [0.683, 6.414, 4.761], [4.723, 6.032, 3.266], [3.128, 3.737, 3.828], [6.851, 4.423, 4.438], [9.272, 5.316, 5.507], [8.873, 3.44, 0.831], [4.663, 1.664, 4.912], [7.146, 4.468, 7.12], [0.88, 8.35, 2.675], [4.556, 0.299, 10.889], [5.78, 7.62, 1.282], [7.988, 5.664, 1.781], [10.377, 5.029, 2.499], [10.787, 4.219, 10.453], [5.909, 4.724, 0.868], [7.126, 7.363, 7.417], [4.372, 4.154, 8.518], [0.314, 0.072, 7.543], [4.416, 7.768, 5.325], [9.685, 2.933, 6.883], [3.971, 8.524, 10.57], [0.647, 2.187, 4.272], [3.351, 1.247, 2.607], [1.053, 1.927, 0.408]], "Ta": [[10.752, 6.072, 6.343], [2.929, 7.216, 9.602], [0.431, 8.859, 0.695], [8.141, 3.659, 5.78], [1.75, 9.587, 4.046], [0.268, 9.34, 8.102], [5.769, 0.653, 6.148], [10.32, 2.286, 0.085], [6.033, 0.938, 9.514], [2.832, 4.29, 7.416], [10.922, 3.79, 8.33], [4.714, 4.097, 10.517], [8.568, 0.028, 1.266], [10.111, 1.134, 3.893], [2.541, 2.035, 4.565], [4.818, 4.485, 4.18], [9.759, 5.322, 0.728], [5.554, 9.35, 0.128], [6.897, 6.35, 0.222], [3.587, 8.623, 6.697]], "Zr": [[7.392, 9.041, 8.371], [5.072, 8.087, 3.259], [2.807, 0.981, 0.737], [9.382, 0.822, 7.559], [5.435, 0.934, 2.908], [5.835, 5.882, 7.628], [8.069, 9.575, 4.768], [7.482, 3.559, 2.463], [10.516, 6.949, 3.268]]}}, "structure_relaxed_by_dft": {"cubic_cell_side_angstrom": 10.995, "positions_angstrom": {"O": [[7.048, 10.138, 6.574], [9.901, 1.414, 1.912], [10.402, 7.058, 1.103], [2.405, 0.161, 4.791], [7.675, 0.783, 8.672], [3.551, 5.693, 10.517], [6.996, 8.162, 10.296], [1.448, 7.494, 10.698], [5.486, 3.078, 2.883], [6.832, 8.261, 3.967], [5.121, 1.331, 7.872], [10.741, 7.786, 7.11], [4.394, 4.914, 6.057], [9.251, 9.726, 7.98], [6.255, 10.872, 4.365], [3.328, 9.133, 3.217], [10.058, 5.415, 8.129], [7.217, 1.944, 6.127], [4.348, 10.246, 6.536], [1.737, 3.405, 8.71], [10.989, 9.405, 9.896], [0.848, 4.489, 6.618], [9.38, 0.387, 5.512], [2.16, 8.754, 8.293], [8.739, 2.767, 3.951], [2.332, 6.041, 8.01], [9.392, 0.633, 10.673], [8.594, 10.741, 3.21], [9.622, 9.472, 1.183], [2.661, 2.667, 6.284], [3.554, 2.862, 0.212], [5.411, 9.98, 1.976], [7.151, 1.515, 1.919], [1.858, 8.746, 5.727], [10.157, 2.153, 9.071], [1.671, 10.209, 0.943], [6.036, 2.686, 10.132], [7.051, 10.69, 0.057], [8.577, 6.082, 10.391], [9.472, 8.133, 4.471], [5.695, 9.92, 9.104], [6.052, 5.663, 9.61], [4.411, 7.477, 8.08], [0.221, 10.662, 3.591], [0.717, 6.395, 4.746], [4.696, 6.017, 3.237], [3.093, 3.737, 3.794], [6.82, 4.416, 4.414], [9.244, 5.325, 5.441], [8.832, 3.432, 0.8], [4.649, 1.679, 4.895], [7.149, 4.464, 7.104], [0.856, 8.299, 2.678], [4.534, 0.294, 10.853], [5.763, 7.592, 1.276], [7.99, 5.666, 1.794], [10.359, 4.965, 2.488], [10.771, 4.193, 10.399], [5.936, 4.685, 0.891], [7.101, 7.349, 7.391], [4.354, 4.149, 8.507], [0.325, 0.121, 7.508], [4.44, 7.744, 5.323], [9.668, 2.927, 6.827], [3.935, 8.505, 10.55], [0.642, 2.181, 4.234], [3.334, 1.237, 2.604], [1.048, 1.908, 0.375]], "Ta": [[10.721, 6.07, 6.323], [2.905, 7.189, 9.577], [0.411, 8.824, 0.711], [8.131, 3.661, 5.74], [1.728, 9.534, 4.029], [0.287, 9.349, 8.075], [5.75, 0.659, 6.141], [10.275, 2.263, 0.075], [5.991, 0.929, 9.482], [2.819, 4.268, 7.382], [10.888, 3.777, 8.301], [4.701, 4.085, 10.498], [8.52, 0.022, 1.248], [10.064, 1.142, 3.869], [2.535, 2.019, 4.54], [4.783, 4.471, 4.159], [9.753, 5.295, 0.711], [5.527, 9.312, 0.125], [6.891, 6.331, 0.236], [3.584, 8.598, 6.699]], "Zr": [[7.378, 9.016, 8.358], [5.059, 8.066, 3.258], [2.783, 0.961, 0.734], [9.341, 0.83, 7.524], [5.418, 0.93, 2.903], [5.817, 5.848, 7.61], [8.056, 9.541, 4.763], [7.432, 3.573, 2.432], [10.464, 6.878, 3.279]]}}, "run_times": ["melt and quench on the learned potential PET-MAD-S 1.6 (with VASP's single points, to correct its pressure), 6 runs (97 atoms): 3,259 to 3,653 s each on 4 vCPUs (Intel Xeon).", "r²SCAN+rVV10 relaxation in VASP, 6 runs (97 atoms): 296 to 1,214 s each on 16 vCPUs (AMD EPYC, Intel Xeon).", "r²SCAN response to a field in VASP, 4 runs (97 atoms): 1,213 to 2,815 s each on 16 vCPUs (AMD EPYC, Intel Xeon).", "r²SCAN+rVV10 force constants in VASP, 4 runs (97 atoms): 425 to 688 s each on 16 vCPUs (AMD EPYC).", "r²SCAN+rVV10 elastic constants in VASP, 5 runs (97 atoms): 738 to 1,542 s each on 16 vCPUs (AMD EPYC, Intel Xeon).", "HSE06 levels in VASP, 4 runs (97 atoms): 247 to 418 s each on 16 vCPUs (AMD EPYC, Intel Xeon).", "r²SCAN optical spectrum in VASP, 4 runs (97 atoms): 577 to 1,033 s each on 16 vCPUs (AMD EPYC, Intel Xeon).", "r²SCAN+rVV10 elastic constants in VASP, with no result: 1,366 s on 16 vCPUs (AMD EPYC)."]}